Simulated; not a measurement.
{"film": "amorphous In–Ga–Zn oxide (In:Ga:Zn = 3:1:1)", "defect": "one added H", "method": "Plane-wave PAW DFT in VASP 6.6.1, with the potentials In_d, Ga_d_GW, Zn, O and H, at 450 eV, in a periodic amorphous cell of about 72 metal atoms, made self-consistent at the one k-point (¼, ¼, ¼). Each run begins with a rough one in PBEsol, which in a charged cell gives a BRMIX warning, as it starts from neutral atoms. Every run is a single point at a structure that r²SCAN relaxed in our DFT code, in a cell that a learned potential had quenched. A defect's structure is a minimum from a search about one site. It needn't be the lowest there, nor its charge the stable one. The cell has one defect for about 100 O, and a uniform background cancels any charge. Its O are matched to the perfect film's by the least movement, which also names any vacant site, and a distance from the defect is from the nearest of that site and its H. r²SCAN and LAK are meta-GGAs, and HSE06 is a screened hybrid. A quadrupole coupling, as NMR sees it, is C_Q = eQV_zz/h, where V_zz is the largest principal value in size of the electric field gradient at the nucleus, with the atoms at rest and no spin. η is that tensor's asymmetry, from 0 to 1, and near 1 the sign of C_Q means little. Q is 2.85783 for ²H, −25.58 for ¹⁷O, 772 for ¹¹⁵In, 107 for ⁷¹Ga and 122 for ⁶⁷Zn, in mb (Pyykkö, Mol. Phys. 116, 1328, 2018), the last good to 8%. The cores are frozen, so their polarisation is left out. The atoms described are any H, any hydroxyl's O, the nearest metal to any H on metal and, where electrons are trapped, the nearby metal or pair of metals whose spheres gain most s electrons in r²SCAN. Beside an H, those must also match the metals that hold the electrons in our DFT code. If that leaves no O or no metal, the most changed one is added, which is that within 4 Å whose 1s level the defect moves most, up or down. In, Ga and Zn count as bonded to O within 2.65, 2.35 and 2.5 Å, and to H within 2.45, 2.2 and 2.25, and H to O within 1.3.", "film's_making": "The film is modelled by 8 cubic, periodic and stoichiometric cells of 168 atoms, with no surface and no hydrogen of their own. A learned potential cooled each from a melt, at 10 K/ps from 1,900 to 700 K, at no pressure. r²SCAN relaxed the cells to zero pressure, though a cube keeps a shear stress of about 1 GPa, and aged them: it put a vacancy (neutral, and +2) or a proton at each O, or a hydride beside each metal atom, relaxed, undid that and relaxed again, and kept any form that was over 0.04 eV lower with no O–O or metal–metal bond. A wider search can still find lower ones. A sputtered or ALD film isn't made so, and its structure may differ.", "known_errors": "Against PySCF's r²SCAN with all electrons in 11 small molecules, the gradients at In, Ga and Zn were on average 10 to 12% too small with the usual potentials, and 2 to 4% with semicore ones, which free the next s and p shells. With either they were about 4% too small at O, and 3% too large at H. In four cells of amorphous InGaZnO₄, semicore potentials raised In's by 10%, Ga's by 9% and Zn's by 4%. No value here is corrected for that. In five defects' cells with the usual potentials, a cutoff of 600 eV or four k-points moved an element's in r²SCAN by under 1% on average. No larger cell was tried, and no second code has repeated a film.", "lab_check": "Against seven measured couplings of Zn, Ga and O in crystalline oxides and hydroxides, r²SCAN's median miss was 20%, which misses our bar of 15%, LAK's 20% and HSE06's 18%. r²SCAN's were 20 to 26% too small at three Ga, 43% at the one Zn, and up to 17% too large at three O. With semicore potentials, which we tried afterwards, its median miss was 18%. We found none at In or H, or in a film.", "series": "Quadrupole couplings: added H atoms in amorphous In–Ga–Zn oxide (In:Ga:Zn = 3:1:1)", "cell": {"name": "cell 3, site 118", "atoms_with_no_defect": "In42 Ga14 Zn14 O98", "side_Å": 13.0, "film's_density_g/cm³": 6.27}, "charge": "−1", "hydrogen_is": "a hydroxyl", "atoms_within_4_Å_of_the_defect_or_described_below,_by_their_numbers_in_this_cell,_xyz_in_Å": "H 168: 0.00 0.00 0.00; O 118: -0.22 -0.95 0.14; O 83: 0.58 1.69 0.09; Zn 59: 1.23 -1.04 1.61; Zn 69: -0.32 -1.06 -2.10; Ga 42: -0.49 1.74 1.67; O 150: 0.90 0.37 -2.42; Ga 43: 0.07 1.92 -1.77; In 22: -2.49 -0.84 0.05; O 87: -2.14 0.86 1.45; O 139: 0.67 0.74 2.65; Ga 45: 2.40 1.54 0.45; O 80: -2.07 -0.18 -2.03; O 92: 2.93 -0.08 1.18; Ga 51: 2.68 -0.03 -2.39; O 101: 2.84 -1.65 -1.52; O 130: -0.15 -3.00 -2.14; O 114: 2.32 -2.81 0.94; Zn 65: -0.96 -2.87 2.27; O 153: 3.29 1.41 -1.25; O 122: 0.62 -2.09 3.16; O 148: -2.62 -1.77 2.22; Zn 64: -2.11 2.74 -1.75; In 41: 1.68 -3.40 -1.15; O 131: -2.85 -2.59 -0.98; O 157: -0.65 -3.89 0.58", "about_this_form": ["In r²SCAN this form's highest filled level lies over the conduction edge or within 0.3 eV of it, so in a larger cell the band may take its electrons.", "Its H is bonded as at charge +1, and metals nearby trap the two further electrons. Except in Ga-rich films with no In, such forms nearly always lie over their site's form at +1 in HSE06, even with the Fermi level at the conduction edge."], "nuclei": [{"nucleus": "²H of atom 168", "is": "a hydroxyl's H", "neighbours_(and_how_many_O_each_metal_has)": "nearest O at 0.982 and 1.79 Å; its O has Zn at 2.07 Å (5 O), Zn at 2.24 Å (4 O), In at 2.27 Å (6 O)", "C_Q_MHz": {"r²SCAN": 0.239, "LAK": 0.237, "HSE06": 0.24}, "η": {"r²SCAN": 0.05, "LAK": 0.06, "HSE06": 0.05}}, {"nucleus": "¹⁷O of atom 118", "is": "a hydroxyl's O", "neighbours_(and_how_many_O_each_metal_has)": "Zn at 2.07 Å (5 O), Zn at 2.24 Å (4 O), In at 2.27 Å (6 O); H at 0.982 Å", "from_the_defect_Å": 0.98, "in_the_perfect_film": "Zn at 1.91 Å (4 O), Zn at 1.94 Å (5 O), In at 2.10 Å (5 O)", "moved_from_there_Å": 0.28, "in_the_perfect_film_in_r²SCAN": {"C_Q_MHz": 4.94, "η": 0.45}, "C_Q_MHz": {"r²SCAN": -4.77, "LAK": -5.16, "HSE06": -4.77}, "η": {"r²SCAN": 0.86, "LAK": 0.75, "HSE06": 0.89}}, {"nucleus": "⁷¹Ga of atom 43", "is": "a metal with a share of the trapped electrons", "neighbours": "O at 1.86, 1.88 and 1.95 Å; nearest metal Zn at 2.34 Å", "from_the_defect_Å": 2.62, "in_the_perfect_film": "O at 1.82, 1.82, 1.84 and 1.87 Å; nearest metal Zn at 2.90 Å", "moved_from_there_Å": 0.35, "s_electrons_gained_in_r²SCAN": 0.13, "in_the_perfect_film_in_r²SCAN": {"C_Q_MHz": -11.5, "η": 0.55}, "C_Q_MHz": {"r²SCAN": -25.8, "LAK": -27.3, "HSE06": -27.4}, "η": {"r²SCAN": 0.81, "LAK": 0.75, "HSE06": 0.77}}, {"nucleus": "⁶⁷Zn of atom 64", "is": "a metal with a share of the trapped electrons", "neighbours": "O at 1.95, 1.99 and 2.11 Å; nearest metal Ga at 2.34 Å", "from_the_defect_Å": 3.88, "in_the_perfect_film": "O at 1.88, 1.94, 1.96 and 2.02 Å; nearest metal Ga at 2.90 Å", "moved_from_there_Å": 0.33, "s_electrons_gained_in_r²SCAN": 0.07, "in_the_perfect_film_in_r²SCAN": {"C_Q_MHz": 20.3, "η": 0.83}, "C_Q_MHz": {"r²SCAN": 20.8, "LAK": 21.6, "HSE06": 22.2}, "η": {"r²SCAN": 0.75, "LAK": 0.8, "HSE06": 0.83}}], "other_atoms_within_4_Å": {"columns": "the atom (and its neighbours), its distance from the defect in Å, C_Q in MHz in the perfect film in r²SCAN, the same here in r²SCAN, LAK and HSE06, and η here in r²SCAN", "rows": ["O 83 (Ga3) 1.79 6.29 4.61 4.28 4.78 0.35", "Zn 59 (5 O) 2.28 -10.8 -13.7 -14.1 -14.1 0.63", "Zn 69 (4 O) 2.37 39.8 32.9 33.7 33.6 0.32", "Ga 42 (4 O) 2.47 -15.5 -18.7 -18.7 -19.6 0.56", "O 150 (Ga2Zn) 2.61 4.56 4.86 4.50 4.99 0.73", "In 22 (6 O, was 5 O) 2.63 334 179 175 186 0.87", "O 87 (In3Ga) 2.72 2.31 -2.34 -2.21 -2.42 0.96", "O 139 (InGaZn) 2.83 3.85 4.57 4.27 4.78 0.67", "Ga 45 (4 O) 2.89 24.1 20.0 20.1 20.7 0.75", "O 80 (In2Zn2, was InGaZn) 2.91 -3.14 -3.31 -3.17 -3.63 0.84", "O 92 (In2GaZn) 3.16 -2.42 -2.12 -2.03 -2.22 0.79", "Ga 51 (4 O) 3.59 -21.7 -22.8 -22.9 -23.7 0.53", "O 101 (In2Ga) 3.62 4.06 4.00 3.73 4.19 0.50", "O 130 (In2GaZn) 3.69 1.94 3.19 3.01 3.32 0.29", "O 114 (In4Zn) 3.76 -2.93 -2.55 -2.45 -2.65 0.68", "Zn 65 (4 O) 3.78 -9.8 9.3 9.5 9.5 0.64", "O 153 (In2Ga2) 3.79 -2.13 -1.99 -1.90 -2.03 0.81", "O 122 (InZn3) 3.84 3.07 3.25 3.13 3.34 0.20", "O 148 (In2GaZn) 3.87 -1.67 1.88 1.72 2.00 0.68", "In 41 (5 O) 3.97 -138 -105 -105 -110 0.76", "O 131 (InGaZn, was InGaZn2) 3.98 3.56 3.73 3.48 3.84 0.45", "O 157 (InGaZn) 3.99 5.71 5.06 4.78 5.24 0.59"]}, "run_times": ["r²SCAN ground state, with core levels and field gradients, in VASP, 2 runs (168 to 169 atoms): 531 to 777 s each on 16 vCPUs (AMD EPYC, Intel Xeon).", "LAK ground state, with core levels and field gradients, in VASP (169 atoms): 875 s on 16 vCPUs (Intel Xeon).", "HSE06 ground state, with core levels and field gradients, in VASP (169 atoms): 4,244 s on 16 vCPUs (AMD EPYC)."]}